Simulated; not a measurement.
{"formula": "RbCaAsO4", "space_group": "Cmcm", "property": "effective masses", "method": {"name": "r²SCAN without spin–orbit coupling or phonons, as the bare bands' conductivity masses, averaged over each edge's carriers at 300 K", "program": "The DFT code and BoltzTraP2 26.3.1", "known_error": "We have no test on bands as narrow as its holes', whose masses depend strongly on the functional, and whose real carriers often hop as small polarons, while in our tests the electrons' masses of 12 semiconductors were 8% off HSE06's."}, "notes": ["A carrier's mass is the harmonic mean over directions.", "The distance to the next band is the least at one k-point, among the states within 0.1 eV of the edge.", "Values are capped at 50 mₑ. A heavier mass is only rough, and the interpolation's noise can make it far too light.", "The remaining notes are on the crystal's structure and ground state.", "The gap in r²SCAN is typically 20 to 30% too narrow, by our tests."], "values": {"electron_mass_mₑ": 0.47, "electron_masses_by_direction_mₑ": {"along a": 0.43, "along c": 0.49, "along b": 0.5}, "electron_density_of_states_mass_mₑ": 0.46, "effective_density_of_conduction_states_at_300_K_per_cm3": 7.9e+18, "conduction_bottom_at": "Γ", "distance_to_the_next_conduction_band_eV": 1.68, "hole_mass_mₑ": 3.2, "hole_masses_by_direction_mₑ": {"along c": 1.1, "along b": 19, "along a": "over 50"}, "hole_density_of_states_mass_mₑ": 10, "effective_density_of_valence_states_at_300_K_per_cm3": 8.2e+20, "valence_top_at": "Γ", "distance_to_the_next_valence_band_eV": 0.07}, "structure": {"cell": {"a": 5.822, "b": 9.82, "c": 7.715}, "sites": [["Rb", "4c", 0, 0.3225, 0.25], ["Ca", "4a", 0, 0, 0], ["As", "4c", 0, 0.6715, 0.25], ["O", "8f", 0, 0.2238, 0.578], ["O", "8g", 0.2385, 0.5686, 0.25]], "relaxed_in": "r²SCAN", "starting_structure": "a calculated one, made by putting other elements into a structure from the Materials Project or the Crystallography Open Database and relaxing it with the learned potential PET-OMat"}, "ground_state": {"method": "r²SCAN", "program": "dft", "energy_above_hull_meV_per_atom": 26, "magnetic_order": "none"}, "notes_on_the_results": {"notes": ["Holes, whose edge lies at Γ: 1.13 mₑ along c, 18.6 along b and 250 along a, with a harmonic mean of 3.19. Their density-of-states mass, with all bands and valleys, is 10.2 mₑ. At the edge's own wavevector, the next band lies 0.17 eV lower. Among the states within 0.1 eV of the edge, that vertical distance falls to about 0.07 eV."]}, "run_times": {"this_property": ["r²SCAN single point with band energies, 2 runs (14 atoms, 48 k-points): 9 s (bands at 52 k-points) and 10 s (bands at 25 k-points) on 4 vCPUs (AMD EPYC).", "r²SCAN single point with band energies, 4 runs (14 atoms, 48 k-points): from 5 s (bands at 278 k-points) to 11 s (bands at 320 k-points) on 16 vCPUs, summing to 34 s.", "BoltzTraP2, band interpolation and Boltzmann transport (14 atoms, 7 bands, 572 irreducible k-points): 17 s on 4 vCPUs (Intel Xeon).", "Together these used 11 vCPU-minutes."]}}